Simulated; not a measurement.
{"formula": "CaCeY2N4", "space_group": "P2/m", "property": "spin–orbit splittings at the band edges", "method": {"name": "r²SCAN with spin–orbit coupling", "program": "dft", "known_error": "In our tests on 11 semiconductors with no atom heavier than tellurium, r²SCAN's split-off energies were typically 5% under the measured ones (in Carrier and Wei, arXiv:cond-mat/0403409), while its gaps are usually too narrow, and its spin splittings have had only one test against measurement (Sakano et al., arXiv:1205.3005)."}, "notes": ["The bands, and so the gap, were made self-consistent with spin–orbit coupling, with no atom moved.", "The crystal has an inversion, which with time reversal keeps every level twofold, so no band's spins are split."], "structure": {"cell": {"a": 5.998, "b": 3.515, "c": 6.031, "beta": 108.41}, "sites": [["Ca", "1a", 0, 0, 0], ["Ce", "1e", 0.5, 0.5, 0], ["Y", "1f", 0, 0.5, 0.5], ["Y", "1g", 0.5, 0, 0.5], ["N", "2m", 0.2533, 0, 0.7438], ["N", "2n", 0.2696, 0.5, 0.254]], "relaxed_in": "r²SCAN", "starting_structure": "a calculated one from the Alexandria database"}, "values": {"r²SCAN_gap_without_the_coupling_eV": 0.84, "r²SCAN_gap_with_the_coupling_eV": 0.81, "valence_top_at": "Γ", "conduction_bottom_at": "Γ", "valence_spin_splitting_meV": 0, "valence_spin_splitting_coefficient_α_eV_Å": 0, "conduction_spin_splitting_meV": 0, "conduction_spin_splitting_coefficient_α_eV_Å": 0}, "ground_state": {"method": "r²SCAN", "program": "dft", "energy_above_hull_meV_per_atom": 32, "magnetic_order": "none"}, "notes_on_the_results": {"notes": ["Without the coupling, the valence edge at Γ has three levels within 170 meV. With it, the second pair of levels there lies 44 meV lower than the first, and the third 199 meV lower. The closest fit to one threefold level has a split-off energy of 76 meV. That doesn't count as a value, since unrelated levels can fit an energy so far under their spread by chance.", "Without the coupling, the conduction edge isn't a threefold level that lies clear of the other bands, so it gets no split-off energy.", "The remaining notes are on the crystal's structure and ground state.", "At its size, the gap in r²SCAN is typically 20 to 40% too narrow, by our tests, and can be under half the real one."]}, "run_times": {"this_property": ["r²SCAN+SOC single point with band energies (8 atoms, 120 k-points, with a search for the band edges over many further k-points): 11 s on 16 vCPUs (Intel Xeon)."]}}